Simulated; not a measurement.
{"formula": "La4InSbS9", "space_group": "P4_12_12", "property": "relaxed structure and ground state", "method": {"name": "BLYP", "program": "dft", "in_general": "The crystal is relaxed with density functional theory in a plane-wave PAW code, using BLYP, a GGA functional, with spin. DFT starts from a learned potential's guess (PET-MAD or PET-OMat) where that lies near the starting structure, and from the starting structure too where the guess goes far. A few collinear magnetic orders are tried wherever a moment survives, and the relaxation keeps the starting symmetry unless such an order lowers it. All this is at 0 K, for perfectly ordered crystals, without zero-point energy, spin–orbit coupling, a Hubbard U or long-range dispersion forces."}, "structure": {"cell": {"a": 10.716, "c": 28.952}, "sites": [["La", "8b", -0.0031, 0.2346, 0.1989], ["La", "8b", 0.0085, 0.3391, 0.0489], ["La", "8b", 0.0536, 0.721, 0.9032], ["La", "8b", 0.0532, 0.2703, 0.904], ["In", "8b", 0.005, 0.7865, 0.0434], ["Sb", "8b", 0.0064, 0.1262, 0.688], ["S", "4a", 0.1711, 0.1711, 0], ["S", "4a", 0.7994, 0.7994, 0], ["S", "8b", 0.0054, 0.5967, 0.0949], ["S", "8b", -0.0157, 0.5009, 0.7137], ["S", "8b", -0.0001, 0.9696, 0.1009], ["S", "8b", 0.0173, 0.1666, 0.792], ["S", "8b", 0.0208, 0.8161, 0.8004], ["S", "8b", 0.1713, 0.705, 0.6249], ["S", "8b", 0.1804, 0.2938, 0.126], ["S", "8b", 0.2011, 0.8156, 0.511]], "relaxed_in": "BLYP", "starting_structure": "a measured one from the Crystallography Open Database", "before_relaxation": {"space_group": "P4_12_12", "cell": {"a": 10.273, "c": 28.312}, "sites": [["La", "8b", 0.003, 0.2319, 0.1991], ["La", "8b", 0.0104, 0.3518, 0.0524], ["La", "8b", 0.0558, 0.729, 0.9082], ["La", "8b", 0.0597, 0.2759, 0.9116], ["In", "8b", 0.0129, 0.7966, 0.0472], ["Sb", "8b", 0.0072, 0.1386, 0.6942], ["S", "4a", 0.1834, 0.1834, 0], ["S", "4a", 0.8107, 0.8107, 0], ["S", "8b", 0.002, 0.6059, 0.0987], ["S", "8b", 0.0032, 0.4964, 0.7182], ["S", "8b", 0.0053, 0.986, 0.1022], ["S", "8b", 0.0075, 0.1763, 0.7883], ["S", "8b", 0.017, 0.8143, 0.8001], ["S", "8b", 0.1757, 0.7026, 0.6264], ["S", "8b", 0.1895, 0.2988, 0.1275], ["S", "8b", 0.194, 0.7945, 0.5035]]}}, "values": {"volume_Å3_per_atom": 27.71, "density_g_per_cm3": 4.32, "formation_energy_eV_per_atom": -1.673, "band_gap_eV": 2.2, "least_direct_gap_eV": 2.21, "magnetic_order": "none"}, "measured": ["The calculation began from the structure of COD 4117406 (Zhao et al., Journal of the American Chemical Society, 2012, doi:10.1021/ja2109008)."], "notes_on_the_results": {"notes": ["Relaxed La₄InSbS₉: space group P4_12_12, 120 atoms in the primitive cell, 27.71 Å³ per atom, 4.32 g/cm³", "Neighbours: La1 has 9 S (6 at 2.87 to 3.00 and 3 at 3.57 to 4.02 Å) and 1 Sb at 3.88 Å. La2 has 8 S (6 at 2.88 to 3.06 and 2 at 3.98 to 3.99 Å) [1 more S at 4.24 Å]. La3 has 8 S (7 at 2.94 to 3.16 and 1 at 4.00 Å). La4 has 7 S at 2.89 to 3.45 Å. In has 4 S at 2.49 to 2.57 Å [InS₄ tetrahedron, angles 103 to 115°]. Sb has 4 S at 2.48 to 3.05 Å [SbS₄, all to one side, with angles of 83 to 166°]. S1 has 4 La (2 at 2.88 and 2 at 3.23 Å, the nearest two 178° apart). S2 has 2 In at 2.54 Å (110° apart) and 4 La (2 at 3.57 and 2 at 4.00 Å). S3 has 1 In at 2.52 Å and 3 La (2 at 2.99 and 1 at 3.06 Å). S4 has 4 La at 2.87 to 3.14 Å. S5 has 1 In at 2.57 Å, 1 Sb at 2.72 Å and 2 La at 3.04 and 3.12 Å. S6 has 2 Sb at 2.48 and 3.05 Å and 3 La (1 at 2.97, 1 at 3.45 and 1 at 3.98 Å). S7 has 1 Sb at 2.49 Å and 3 La (2 at 3.00 and 1 at 3.16 Å). S8 and S9 have 4 La at 2.87 to 2.96 Å. S10 has 1 In at 2.49 Å and 3 La (1 at 2.97, 1 at 3.00 and 1 at 3.92 Å).", "Formation energy: −1.673 eV per atom, from double hcp La (space group P6_3/mmc), tetragonal In (space group I4/mmm), rhombohedral Sb (space group R-3m) and orthorhombic S₈ (space group Fddd).", "Magnetism: no moments survive from a start with parallel spins.", "Band gap (BLYP): 2.20 eV, indirect, from a point near k = (0, 0, 0.33) to M. The least direct gap is 2.21 eV, at M. Here k is in the reciprocal axes of the conventional cell."]}, "run_times": {"this_calculation": ["The learned potential PET-MAD, first guess at the structure, which DFT may not use (120 atoms): 14 s on 4 vCPUs (Intel Xeon).", "BLYP single point, 2 runs (120 atoms): 2.0 min (16 k-points) and 4.1 min (9 k-points, spin-polarised) on 16 vCPUs.", "BLYP relaxation (120 atoms, 9 k-points, 9 steps): 9.3 min on 16 vCPUs (Intel Xeon).", "BLYP single point with band energies, 3 runs (120 atoms, 9 k-points): from 2.4 min to 4.8 min (both of those: bands at 12 k-points) on 16 vCPUs (AMD EPYC), summing to 10 min.", "Together these used 6.8 vCPU-hours."]}}